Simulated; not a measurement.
{"property": "hyperfine couplings of a paramagnetic defect, as ESR and ENDOR would see them", "host": "β-Si₃N₄", "formula": "Si3N4", "defect": "an interstitial Si", "symbol": "Si_i", "charge": 1, "spin_S": "1/2", "method": "Every coupling is calculated by DFT, and not measured, in the plane-wave PAW program VASP 6.6.1 (a patched build), with the tensors as in Szász, Hornos, Marsman and Gali (Phys. Rev. B 88, 075202). Each is under its method's name: the screened hybrid HSE06; DD-PBE0, an unscreened hybrid with a share of 1/ε∞ = 0.248 of exact exchange (with ε∞ from r²SCAN in our DFT code); the meta-GGA r²SCAN; or the GGA PBEsol. With less exact exchange a trapped carrier tends to spread further. The cell has 168 sites, on r²SCAN's lattice from our DFT code, with the Γ point alone, a cutoff of 400 eV and the PAW files N and Si_GW. The starting structure and the spin came from an earlier search over sites, shapes and spins, in r²SCAN and HSE06 in our DFT code. HSE06 relaxed it at that spin, aiming at forces under 0.05 eV/Å. Each method was then made self-consistent at that one structure and spin, from HSE06's orbitals. The contact term includes VASP's perturbative term for the core's polarisation at N, which VASP finds with a GGA's potential in every method. It leaves out the frozen core's polarisation at Si. The calculation is scalar-relativistic, with no spin–orbit coupling, and so has no g shift and no orbital term. It has no vibrations either. Nuclear spins, moments and abundances are from EasySpin's table, after Stone (IAEA INDC(NDS)-0658 and 0650).", "lab_check": "For nuclei other than transition-metal guests' own, the method passed its check against 73 measured couplings of 45 centres: HSE06's median error in a coupling's size was 7%, with 65 within 30%. DD-PBE0's was 7%, r²SCAN's 10% and PBEsol's 19%. HSE06's median error in 16 measured quadrupole couplings' sizes was 8%, and 58 of 71 centres had the point group of their source's model. Signs weren't checked, and many of the measured values were read from abstracts or from others' tables. Another 8 measured centres have no finished calculation.", "known_error": "In tests in HSE06 on a few centres, the largest coupling of the atom with the most spin changed by up to 7% in a cell twice as large (5 centres, in SiC, AlN, Si₃N₄ and HfO₂), by up to 3% with a higher cutoff and finer grids (9 centres), and by under 1% when relaxed further (10). In the first two of those tests, weaker couplings changed by up to 11% and 6%. All of those were at the Γ point. For five more centres in smaller cells of InGaZnO₄, In₂O₃ and ZnO, three of them at a mean-value point, the higher cutoff and finer grids changed none by over 4%. In narrower gaps the spin reaches further, and the errors are larger: for Se⁺ in Si, in PBEsol, 512 sites on a mesh changed the nearest Si's coupling by about 20%, and a weaker one by over a factor of two. Each PAW file was tested on a few small radicals or free ions, against all-electron X2C in PySCF in the same functional, with the coupling's operator by our own code. Each isotope below has VASP's error in a for the worst test with s-like spin, and for the worst with pure p or d spin, whose a comes from polarisation alone, where there was such a test. Those errors are percentages of the all-electron HSE06 value, and a positive one lies on the side away from zero. With p or d spin, much of r²SCAN's and PBEsol's difference from HSE06 in a is this error in the core's treatment, so b and the atoms' spins compare the functionals more fairly. The field gradients weren't tested in that way. Quadrupole couplings of B, Zn, Ga, Ge and In may be somewhat off. Searching 47 defects again, with three times the random moves, found a state that was over 0.1 eV lower at 5 of their 154 stable charges (3%), all in oxides.", "definitions": "Couplings are for H = S·A·I, with the state's whole spin S, and include the sign of the isotope's magnetic moment. The isotropic part a is the contact term. The axial part b is half of the dipolar principal value of largest size, so an axial tensor has a + 2b along its axis and a − b across it. At g = 2, 28.0 MHz splits a line by 1 mT. Vzz is the electric field gradient's principal value of largest size, and η is |Vxx − Vyy|/|Vzz|. In the methods other than HSE06, b and Vzz are from the principal values whose axes lie nearest to HSE06's. An atom's spin is the net spin, in electrons, of all the space that is nearer to it than to any other atom, so a vacancy's is shared among its neighbours. The parts by angular momentum are those within its PAW sphere, which misses much of a diffuse orbital and can take in some of a neighbour's. Places are in Å from the defect's middle. They and the axes are in the Cartesian frame of the primitive cell below. A small v is a vacancy.", "notes": ["A list of an atom's neighbours stops at twelve, so more can lie within its range of lengths."], "structure_in_HSE06": {"in_words": "One Si lies between the sites, with 6 N at 2.51 to 2.53 Å and 6 Si at 2.84 to 2.85 Å.", "atoms_as_element_x_y_z_spin": ["Si 0.00 0.00 0.00 0.67"]}, "spin_on_all_atoms_by_element": {"HSE06": {"N": 0.28, "Si": 0.72}, "DD-PBE0": {"N": 0.28, "Si": 0.72}, "r²SCAN": {"N": 0.29, "Si": 0.71}, "PBEsol": {"N": 0.3, "Si": 0.7}}, "isotopes": {"²⁹Si": {"I": "1/2", "γ/2π_MHz/T": -8.465, "natural_abundance_percent": 4.6832, "tests_on_radicals": {"with s-like spin": {"all_electron_a_in_HSE06_MHz": -416, "VASP's_error_percent": {"HSE06": 1, "r²SCAN": -5, "PBEsol": 2}}, "with pure p spin": {"all_electron_a_in_HSE06_MHz": -145, "VASP's_error_percent": {"HSE06": 3, "r²SCAN": -15, "PBEsol": 8}}, "VASP's_error_in_b_in_HSE06_percent": -1}}, "¹⁴N": {"I": "1", "γ/2π_MHz/T": 3.078, "Q_barn": 0.02044, "natural_abundance_percent": 99.632, "tests_on_radicals": {"with s-like spin": {"all_electron_a_in_HSE06_MHz": 127, "VASP's_error_percent": {"HSE06": 2, "r²SCAN": 13, "PBEsol": 5}}, "with pure p spin": {"all_electron_a_in_HSE06_MHz": 26.2, "VASP's_error_percent": {"HSE06": 6, "r²SCAN": 67, "PBEsol": 22}}, "VASP's_error_in_b_in_HSE06_percent": 3}}}, "about_the_shells": "No symmetry was imposed on the runs. The approximate point group has those of the crystal's operations that keep the nearby atoms within 0.07 Å (0.2 Å in a flexible network, if its bonds match), and the main spins and their couplings within 15%, in HSE06 or on a mesh if one was run. Spins and tensors are averaged over it, since the supercell and its k-point often have less symmetry than the defect. Where they split like nuclei by more than that, the group found is too low. A shell is the nuclei of one element that lie about as far from the defect's middle and whose principal values match within about 5% of the largest, by symmetry or by chance. Its values are their mean, and its place, neighbours and axis are those of one of them. Only the defect's own atoms, those with the most spin and the most strongly coupled are given, and none that lies nearly as close to the defect's image in the next cell. The values are for one frozen structure, whose spin can be gathered on fewer atoms than ESR finds. A real centre that hops or tunnels between like distortions shows their average, and one on another of the host's sites may differ.", "approximate_point_group": "S6", "shells": [{"nucleus": "²⁹Si", "count": 1, "role": "the defect's own and the one with the most spin in HSE06", "place_Å": "0.00 0.00 0.00", "neighbours": "6 N at 2.51 to 2.53 Å and 6 Si at 2.84 to 2.85 Å", "spin_on_each_atom": {"HSE06": 0.667, "DD-PBE0": 0.667, "r²SCAN": 0.656, "PBEsol": 0.623}, "spin_in_its_sphere_in_HSE06": {"s": -0.008, "p": 0.277, "d": 0.003}, "isotropic_a_MHz": {"HSE06": 142, "DD-PBE0": 145, "r²SCAN": 98.8}, "axial_b_MHz": {"HSE06": -96.7, "DD-PBE0": -96.8, "r²SCAN": -97.5, "PBEsol": -88.6}, "principal_values_in_HSE06_MHz": [239, 239, -51.0], "axis_of_b_in_HSE06": "0.00 0.00 1.00"}, {"nucleus": "¹⁴N", "count": 6, "place_Å": "-2.41 0.20 0.70", "from_the_nearest_atom_with_the_most_spin_Å": 2.52, "neighbours": "3 Si at 1.75 to 1.77 Å", "spin_on_each_atom": {"HSE06": 0.022, "DD-PBE0": 0.022, "r²SCAN": 0.024, "PBEsol": 0.024}, "spin_in_its_sphere_in_HSE06": {"s": 0.001, "p": 0.009}, "isotropic_a_MHz": {"HSE06": 2.66, "DD-PBE0": 2.67, "r²SCAN": 3.15, "PBEsol": 2.43}, "core's_part_of_a_in_HSE06_MHz": -0.71, "axial_b_MHz": {"HSE06": 0.99, "DD-PBE0": 0.99, "r²SCAN": 1.15, "PBEsol": 0.97}, "principal_values_in_HSE06_MHz": [4.64, 1.72, 1.63], "axis_of_b_in_HSE06": "0.95 -0.16 0.27", "quadrupole_coupling_eQVzz/h_MHz": {"HSE06": -1.8, "DD-PBE0": -1.81, "r²SCAN": -1.74, "PBEsol": -1.64}, "η_in_HSE06": 0.09}, {"nucleus": "¹⁴N", "count": 6, "place_Å": "2.41 -0.20 2.17", "from_the_nearest_atom_with_the_most_spin_Å": 3.25, "neighbours": "3 Si at 1.73 to 1.74 Å", "spin_on_each_atom": {"HSE06": 0.021, "DD-PBE0": 0.022, "r²SCAN": 0.022, "PBEsol": 0.023}, "spin_in_its_sphere_in_HSE06": {"s": 0.001, "p": 0.008}, "isotropic_a_MHz": {"HSE06": 2.35, "DD-PBE0": 2.34, "r²SCAN": 2.93, "PBEsol": 2.36}, "core's_part_of_a_in_HSE06_MHz": -0.61, "axial_b_MHz": {"HSE06": 0.75, "DD-PBE0": 0.76, "r²SCAN": 0.83, "PBEsol": 0.74}, "principal_values_in_HSE06_MHz": [3.85, 1.61, 1.58], "axis_of_b_in_HSE06": "0.95 -0.02 0.30", "quadrupole_coupling_eQVzz/h_MHz": {"HSE06": -2.36, "DD-PBE0": -2.36, "r²SCAN": -2.31, "PBEsol": -2.19}, "η_in_HSE06": 0.04}], "agreement_between_methods": {"about": "Each is against HSE06. The overlap is 1 − Σ|s − s′|/Σ(|s| + |s′|) over all atoms, and is 1 where their spins are the same. The counts and the mean are over the shells above that have a principal value of 5 MHz or more in HSE06, and the mean is of the changes' sizes, in the principal value whose axis lies nearest to that of HSE06's largest. DD-PBE0 has nearly HSE06's share of exact exchange in this host, so their agreement is little test.", "DD-PBE0": {"overlap_of_the_atoms'_spins": 1.0, "shells_with_the_same_sign_of_a": "1 of 1", "mean_change_in_the_largest_principal_value_percent": 1}, "r²SCAN": {"overlap_of_the_atoms'_spins": 0.98, "shells_with_the_same_sign_of_a": "1 of 1", "mean_change_in_the_largest_principal_value_percent": 18}, "PBEsol": {"overlap_of_the_atoms'_spins": 0.96, "shells_with_the_same_sign_of_a": "1 of 1", "mean_change_in_the_largest_principal_value_percent": 35}}, "host_crystal": {"space_group": "P6_3/m", "primitive_cell_Å": ["0.0000 0.0000 -2.9061", "3.8027 -6.5865 0.0000", "-7.6055 0.0000 0.0000"], "supercell_matrix": [[0, 2, 1], [0, 1, -1], [-4, -1, 0]], "nearest_image_Å": 13.2}, "run_times": ["a rough start in PBEsol or PBEsol+U, an HSE06 relaxation, and the couplings in HSE06 and then in the three other methods, in VASP (169 atoms): 2,249 s on 16 vCPUs (Intel Xeon)."]}